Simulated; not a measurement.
{"series": "Scattering at the faces of CoSi2 (fluorite), with about 8 O atoms on each nm², laid at random and annealed", "what_changes": "the face", "about": "These values are gathered from the members' own records, and the series may have further members that aren't given here. A pair of members is compared in the methods that have both. The methods disagree on it if two put it in opposite orders, each by more than any stated margin, and it's otherwise too close to tell if one is within that margin. Signs are counted likewise. A percentage is null where the mean size is within the margin. Agreement between methods doesn't show that they're right.", "quantities": [{"quantity": "drift_lost", "methods_and_checks": ["Plane-wave PAW DFT in the DFT code gave the probabilities with which the face reflects each Bloch state at the Fermi level of a half-infinite crystal into each other one. Boltzmann's equation then gave what that costs a current along the face, with the crystal's own band velocities and one mean free path for all states. Nothing is fitted. Structures were relaxed in r²SCAN (with rVV10 under a sheet), in cells about 1 nm wide, but for steps and ordered layers. A learned potential first relaxed any defects and roughness, and annealed or melted any cover that was laid at random, which may have ordered. All methods share those structures. Faces and their endings were chosen by their geometry, and not by their energies. drift_lost is 0 for a face that keeps every electron's velocity along it, and 1 for a diffuse one, and it passes 1 where electrons are turned back. One minus it is the specularity that gives a thick film the same resistivity under Fuchs' boundary condition on this crystal's own Fermi surface. That isn't the one that the free-electron formula would fit, nor the share that keeps its wavevector. The added resistivity times the thickness is for one such face on a film that is much thicker than the mean free path, and doesn't depend on that path. Both are means over the current's directions in the face, unless one is named. A point defect's cross-section is the rise in drift_lost over the flat bare face's, times the area for each defect. The atoms are frozen. Left out are roughness on scales beyond the cell, any conduction by surface states or by a covering layer itself, collisions while an electron lingers at the face, and a thin film's own quantised bands. This method missed its lab check. The main method differed from 14 measured rises in resistivity of thin single-crystal films, of 6 elemental metals, by a factor of 1.8 on average (all too low), with a guessed roughness or cover and the other face diffuse. In the one magnet it was over fourfold too low. It differed from 12 measured effects of covering or roughening a face by a factor of 2.0 on average, and on differences between one metal's covers did hardly better than predicting none. Nearly all of those measurements are from one laboratory. No compound has a firm check. Earlier calculations of scattering at faces missed too. For adsorbates in eight small cells, a cutoff of 570 eV, a thicker slab and a denser self-consistent mesh each moved drift_lost by at most 1.5%, four times the summed k-points by at most 3% (but one bare face's by 7%), and a deeper and finer relaxation by at most 6%. Cells 1.5 times as wide moved it by at most 3% for four rough faces and by +13% for an oxidised one, and raised four lone adsorbates' cross-sections by 0 to 23%. A smearing of 0.2 eV can itself change a face's reflections. Quantum wave packets, in tight-binding models fitted to DFT, were run on wide unrelaxed films 4 to 10 nm thick, with a lifetime of 15 fs. Their rise over the bulk's resistivity was the following multiple of this model's for the same finite film: 1.07 to 1.4 for rough Cu(111) and Cu(100), 1.4 to 1.6 for rough Rh(111), 1.6 to 2.4 for rough Mo(100), 0.8 to 0.9 for flat Cu(111), 1.2 to 1.3 for flat Rh(111), and 1.6 to 1.9 for flat Mo(100). On flat Cu(100) they gave a rise of 2 to 4%, where this model gives under 0.5%."], "members": [{"member": "CoSi2(111), ending in Si that lies 0.77 Å above the next layer, of Co"}, {"member": "CoSi2(100), ending in Si", "note": "In this cell the flat bare face is reconstructed, with its outermost atoms 0.23 Å rms off the crystal's period. It may differ in another cell or when warm.", "r²SCAN": 0.768, "PBEsol": 0.796, "LAK": 0.753}, {"member": "CoSi2(110)", "note": "In this cell the flat bare face is reconstructed, with its outermost atoms 0.06 Å rms off the crystal's period. It may differ in another cell or when warm. Its two samples' drift_lost differs by 0.16.", "r²SCAN": 0.818, "PBEsol": 0.829, "LAK": 0.826}]}, {"quantity": "one face's added resistivity times the film's thickness, in µΩ cm nm", "methods_and_checks": ["Plane-wave PAW DFT in the DFT code gave the probabilities with which the face reflects each Bloch state at the Fermi level of a half-infinite crystal into each other one. Boltzmann's equation then gave what that costs a current along the face, with the crystal's own band velocities and one mean free path for all states. Nothing is fitted. Structures were relaxed in r²SCAN (with rVV10 under a sheet), in cells about 1 nm wide, but for steps and ordered layers. A learned potential first relaxed any defects and roughness, and annealed or melted any cover that was laid at random, which may have ordered. All methods share those structures. Faces and their endings were chosen by their geometry, and not by their energies. drift_lost is 0 for a face that keeps every electron's velocity along it, and 1 for a diffuse one, and it passes 1 where electrons are turned back. One minus it is the specularity that gives a thick film the same resistivity under Fuchs' boundary condition on this crystal's own Fermi surface. That isn't the one that the free-electron formula would fit, nor the share that keeps its wavevector. The added resistivity times the thickness is for one such face on a film that is much thicker than the mean free path, and doesn't depend on that path. Both are means over the current's directions in the face, unless one is named. A point defect's cross-section is the rise in drift_lost over the flat bare face's, times the area for each defect. The atoms are frozen. Left out are roughness on scales beyond the cell, any conduction by surface states or by a covering layer itself, collisions while an electron lingers at the face, and a thin film's own quantised bands. This method missed its lab check. The main method differed from 14 measured rises in resistivity of thin single-crystal films, of 6 elemental metals, by a factor of 1.8 on average (all too low), with a guessed roughness or cover and the other face diffuse. In the one magnet it was over fourfold too low. It differed from 12 measured effects of covering or roughening a face by a factor of 2.0 on average, and on differences between one metal's covers did hardly better than predicting none. Nearly all of those measurements are from one laboratory. No compound has a firm check. Earlier calculations of scattering at faces missed too. For adsorbates in eight small cells, a cutoff of 570 eV, a thicker slab and a denser self-consistent mesh each moved drift_lost by at most 1.5%, four times the summed k-points by at most 3% (but one bare face's by 7%), and a deeper and finer relaxation by at most 6%. Cells 1.5 times as wide moved it by at most 3% for four rough faces and by +13% for an oxidised one, and raised four lone adsorbates' cross-sections by 0 to 23%. A smearing of 0.2 eV can itself change a face's reflections. Quantum wave packets, in tight-binding models fitted to DFT, were run on wide unrelaxed films 4 to 10 nm thick, with a lifetime of 15 fs. Their rise over the bulk's resistivity was the following multiple of this model's for the same finite film: 1.07 to 1.4 for rough Cu(111) and Cu(100), 1.4 to 1.6 for rough Rh(111), 1.6 to 2.4 for rough Mo(100), 0.8 to 0.9 for flat Cu(111), 1.2 to 1.3 for flat Rh(111), and 1.6 to 1.9 for flat Mo(100). On flat Cu(100) they gave a rise of 2 to 4%, where this model gives under 0.5%."], "members": [{"member": "CoSi2(111), ending in Si that lies 0.77 Å above the next layer, of Co"}, {"member": "CoSi2(100), ending in Si", "note": "In this cell the flat bare face is reconstructed, with its outermost atoms 0.23 Å rms off the crystal's period. It may differ in another cell or when warm.", "r²SCAN": 12.58, "PBEsol": 13.17, "LAK": 12.26}, {"member": "CoSi2(110)", "note": "In this cell the flat bare face is reconstructed, with its outermost atoms 0.06 Å rms off the crystal's period. It may differ in another cell or when warm. Its two samples' drift_lost differs by 0.16.", "r²SCAN": 14.19, "PBEsol": 14.07, "LAK": 14.52}]}]}